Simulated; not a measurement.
{"formula": "MnAl2O4", "space_group": "Fd-3m", "property": "infrared spectrum", "method": {"name": "PBEsol+U (U = 3.9 eV on Mn), from the harmonic vibrations at Γ and the Born charges", "program": "dft", "known_error": "In our tests of r²SCAN on 200 measured infrared and Raman lines of 41 crystals, half of the frequencies were within 1.6% and nine in ten within 7%, soft ones worst, but no intensity was compared with a measurement; none of those tests was in PBEsol+U."}, "notes": ["By symmetry, the optical modes are A1g + Eg + 3T2g, seen in Raman spectra alone; 4T1u, seen in infrared spectra alone; and 2A2u + 2Eu + T1g + 2T2u, seen in neither.", "The lines are at their harmonic, transverse frequencies. Stability away from Γ wasn't calculated. Only some are described one by one, mostly the strongest. Intensities are areas, averaged over directions and for a mole of the formula as it's written. A relative one has the largest as 100, and is null where symmetry forbids the line. Only the main shares of the kinetic energy are given. A line with no motion named may still stretch bonds.", "The remaining notes are on the crystal's structure and ground state.", "In our tests on oxides of divalent Mn or Ni, the gap in r²SCAN with a U was mostly too narrow, by up to 1.8 eV.", "r²SCAN+U can choose the wrong magnetic order, or give one to a crystal that really has none."], "structure": {"origin_choice": 2, "cell": {"a": 8.209}, "sites": [["Mn", "8a", 0.125, 0.125, 0.125], ["Al", "16d", 0.5, 0.5, 0.5], ["O", "32e", 0.2665, 0.2665, 0.2665]], "relaxed_in": "r²SCAN+U (U = 1.7 eV on Mn)", "starting_structure": "a calculated one from the Materials Project"}, "values": {"infrared_active_lines": 4, "strongest_line_cm-1": 452, "its_intensity_km_per_mol": 3248, "total_intensity_km_per_mol": 5034, "highest_polar_longitudinal_frequency_cm-1": 788, "lines": [{"frequency_cm-1": 198, "symmetry": "T2g", "relative_intensity": null, "raman_active": true, "kinetic_energy": "Mn 91%"}, {"frequency_cm-1": 223, "symmetry": "T1u", "relative_intensity": 4, "raman_active": false, "kinetic_energy": "Mn 55%, Al 23%, O 22%"}, {"frequency_cm-1": 452, "symmetry": "T1u", "relative_intensity": 100, "raman_active": false, "kinetic_energy": "Al 61%, O 36%", "motion": "stretches Al–O"}, {"frequency_cm-1": 537, "symmetry": "T1u", "relative_intensity": 15, "raman_active": false, "kinetic_energy": "Al 50%, O 42%"}, {"frequency_cm-1": 626, "symmetry": "T1u", "relative_intensity": 37, "raman_active": false, "kinetic_energy": "O 63%, Al 36%", "motion": "stretches Al–O"}, {"frequency_cm-1": 754, "symmetry": "A1g", "relative_intensity": null, "raman_active": true, "kinetic_energy": "O 100%", "motion": "stretches Mn–O"}], "all_absorbing_lines_cm-1": [223, 452, 537, 626], "their_relative_intensities": [4, 100, 15, 37]}, "measured": ["The measured highest Raman-active phonon that isn't an LO mode is 775 cm⁻¹, at room temperature, by Raman spectroscopy, on a single crystal (D’Ippolito et al., Journal of Raman Spectroscopy, 2015).", "A measured frequency includes anharmonicity, which a harmonic one leaves out, and a mode that the measurement doesn't see can lie higher."], "ground_state": {"method": "r²SCAN+U", "program": "dft", "energy_above_hull_meV_per_atom": 0, "magnetic_order": "antiferromagnetic"}, "notes_on_the_results": {"notes": ["Perturbation theory here doesn't take r²SCAN+U with spin, so the crystal was relaxed again in PBEsol+U, with a U of 3.9 eV on Mn. These results are for that crystal, and the structure that is given is the one from which it began. The new cell is 0.4% larger, and its gap on the k-mesh is 3.31 eV.", "The Born charges, as means over directions and each element's atoms, are 2.11 for Mn, 2.93 for Al and −1.99 for O. A flat surface's strongest phonon polariton, at which the permittivity is −1, lies at 743 cm⁻¹."]}, "run_times": {"this_property": ["PBEsol+U single point, 2 runs (14 atoms, spin-polarised): 4 s (4×4×4 k-mesh) and 7 s (7×7×7 k-mesh) on 4 vCPUs (AMD EPYC).", "PBEsol+U relaxation (14 atoms, 4×4×4 k-mesh, spin-polarised, 4 steps): 11 s on 4 vCPUs (AMD EPYC).", "PBEsol+U single point with band energies, 3 runs (14 atoms, 7×7×7 k-mesh, spin-polarised): from 8 s (bands at 9 k-points) to 10 s (bands at 32 k-points) on 4 vCPUs (AMD EPYC), summing to 26 s.", "PBEsol+U DFPT Γ-point phonons, permittivity and Born charges with their ground state (14 atoms, 4×4×4 k-mesh, 4×4×4 k-mesh for the field's response in a reduced basis, spin-polarised): 2.0 min on 16 vCPUs (AMD EPYC).", "Together these used 35 vCPU-minutes."]}}